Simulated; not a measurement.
{"formula": "NH4MnBr3", "space_group": "P6_3", "property": "altermagnetism and spin splitting", "method": {"name": "r²SCAN+U+rVV10 (U = 1.7 eV on Mn)", "program": "dft", "known_error": "Its classing of a given order agreed with a second analysis for all 137 antiferromagnets in our tests, so it is as sure as the calculated order and structure."}, "notes": ["These values belong to the calculated collinear order, which may well not be the real one, and another order would have others.", "The remaining notes are on the crystal's structure and ground state.", "In our tests on five chlorides and bromides, the gap in r²SCAN with a U was up to 1.5 eV too narrow.", "r²SCAN+U+rVV10 can choose the wrong magnetic order, or give one to a crystal that really has none."], "caution": "Some of these results are doubtful; see the notes after them.", "values": {"is_altermagnet": false, "largest_spin_moment_within_a_sphere_μB": 4.54, "best_other_order_less_best_altermagnet_meV_per_magnetic_atom": -0.3}, "structure": {"cell": {"a": 7.436, "c": 6.485}, "sites": [["N", "2b", "1/3", "2/3", 0], ["H", "2b", "1/3", "2/3", 0.158], ["H", "6c", 0.2012, 0.5352, 0.9502], ["Mn", "2a", 0, 0, 0.1905], ["Br", "6c", 0.1208, 0.792, 0.4392]], "relaxed_in": "r²SCAN+U+rVV10 (U = 1.7 eV on Mn)", "starting_structure": "a guess, made by putting other elements into another crystal's structure, and relaxing or resizing it with learned potentials"}, "ground_state": {"method": "r²SCAN+U+rVV10", "program": "dft", "energy_above_hull_meV_per_atom": 6, "magnetic_order": "antiferromagnetic"}, "notes_on_the_results": {"notes": ["In the calculated order, spins are opposed in all of the Mn–Mn pairs at 3.24 Å. The real crystal's pattern can be another.", "It isn't an altermagnet, since a translation takes one spin's atoms to the other's, which makes the two spins' bands the same at every k-point. Of the orders that were searched, the best altermagnet lies within 0.5 meV per Mn of it, which is too close to rank. That compares the best order of each sort on the structure and k-points of the search's rougher runs, and so leaves out what each gains by relaxing. The two oppose about the same shares of the near pairs of spins, so a list of orders by those shares may show them as one."]}}